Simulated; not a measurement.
{"formula": "Li2Nb(PO4)2", "space_group": "Pnnm", "property": "refractive index and optical absorption", "method": {"name": "r²SCAN by independent particles, moved to HSE06's gap, without excitons, local fields, phonons or spin–orbit coupling", "program": "dft", "known_error": "We have no test on magnets, and in our tests on 54 other crystals with direct gaps over 1.2 eV, it missed the refractive index measured below the gap by 3% on average."}, "notes": ["The onsets share the error of HSE06's gap. In our one test on a magnet of a 4d or 5d metal HSE06's gap was about 2 eV wider than the measured one, and in 44 magnetic insulators of 3d metals it missed by 0.7 eV on average.", "The remaining notes are on the crystal's structure and ground state.", "r²SCAN can choose the wrong magnetic order, or give one to a crystal that really has none."], "caution": "Some of these results are doubtful; see the notes after them.", "values": {"refractive_index_at_long_wavelengths": 1.7, "electronic_permittivity": 2.89, "refractive_index_at_589_nm": 1.76, "refractive_index_at_589_nm_by_polarisation": {"along a": 1.77, "along b": 1.77, "along c": 1.74}, "birefringence_at_long_wavelengths": 0.029, "birefringence_at_589_nm": 0.036, "abbe_number": null, "onset_of_direct_absorption_at_1_per_μm_eV": 2.31, "onset_above_band_gap_eV": 0.1, "onset_of_direct_absorption_at_10_per_μm_eV": 3.5, "direct_absorption_at_589_nm_per_μm": 0, "efficiency_of_an_ideal_solar_cell_0.5_μm_thick_by_direct_absorption_percent": 9.6}, "structure": {"cell": {"a": 7.88, "b": 7.99, "c": 5.209}, "sites": [["Li", "4g", 0.076, 0.3597, 0], ["Nb", "2a", 0, 0, 0], ["P", "4g", 0.296, 0.6965, 0], ["O", "4g", 0.1551, 0.5716, 0], ["O", "4g", 0.2213, 0.8782, 0], ["O", "8h", 0.0917, 0.1802, 0.2579]], "relaxed_in": "r²SCAN", "starting_structure": "a calculated one from the Alexandria database"}, "ground_state": {"method": "r²SCAN", "program": "dft", "energy_above_hull_meV_per_atom": 46, "magnetic_order": "antiferromagnetic"}, "notes_on_the_results": {"notes": ["Every transition is moved up by 1.37 eV, which makes the least direct gap 2.26 eV, as in HSE06. The band gap in HSE06 is 2.21 eV, and without phonons nothing is absorbed between the two.", "The transition across r²SCAN's least direct gap is forbidden or nearly so: its Kane energy 2|p|²/m is under 0.01 eV. No transition at that point up to 3.0 eV higher has a mean Kane energy of 1 eV.", "Some polarisation reaches 1 per μm at 2.27 eV, and at 2.43 eV all of them do, a spread of 0.15 eV. By axis, it is first reached at 2.37 eV along a, 2.27 eV along b and 2.43 eV along c.", "Up to 9 eV, the mean ε₂, smoothed by 0.1 eV, has 5 peaks, of which the lowest in energy and the most prominent are 0.41 at 2.5 eV, 0.80 at 3.5 eV, 2.3 at 6.1 eV and 1.1 at 8.4 eV.", "The mean index doesn't rise from 656 nm to 486, where it is 1.74 and 1.71, so it has no Abbe number.", "Sunlight (AM1.5G) offers 10.5 mA/cm² above the band gap of 2.21 eV, of which a film 500 nm thick on a mirror, with no reflection at its front, absorbs 5.5 by direct transitions. With only the radiative loss of a perfect absorber with that gap, a film's efficiency would be 9.6%. That is as uncertain as the absorption near the edge.", "The shift exceeds the gap that it corrects, so the strength of the absorption near the edge is uncertain. Where that absorption is strong, the index is uncertain too, even at long wavelengths. In a magnet one shift for all transitions is crude, and those within an ion's own shell, which colour many such crystals, are missing.", "The remaining notes are on the crystal's structure and ground state.", "Without a U, the gap in r²SCAN of a compound with moments on an open d shell can be several times too narrow."]}, "run_times": {"this_property": ["HSE06 single point with band energies (52 atoms, 18 k-points, bands at 7 k-points, spin-polarised): 2.9 min on 32 vCPUs (Intel Xeon).", "r²SCAN single point with independent-particle optics (52 atoms, 64 k-points, 319 bands, k·p interpolation between the k-points, spin-polarised): 4.9 min on 16 vCPUs (Intel Xeon).", "r²SCAN single point with independent-particle optics (52 atoms, 64 k-points, 1 k-point for the optics, 85 empty bands, spin-polarised): 1.8 min on 16 vCPUs (Intel Xeon).", "Together these used 3.4 vCPU-hours."]}}